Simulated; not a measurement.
{"formula": "NaScMo2O8", "space_group": "P-3m1", "property": "relaxed structure and formation energy", "method": {"name": "r²SCAN", "program": "dft", "known_error": "On oxides and halides in our tests, it missed measured formation enthalpies by 0.07 eV per atom and volumes by 1% on average. Its competing phases and elements may have used any of our builds. Put on one zero, their energies agreed within 0.13 meV per atom in nine of ten, but about one magnetic run in fifty ended in another state."}, "notes": ["A learned potential took the relaxation's first steps, and DFT finished it. No distortion of lower symmetry was looked for, except any that an order of spins or orbitals brings, so the crystal may be unstable against one.", "The hull is built from a list of measured and predicted phases of these elements, in the same method. Most of those were relaxed by a learned potential and then loosely by DFT, which in a few left the potential's cell as it was.", "In our tests the cohesive energies of 22 transition metals missed by 0.4 eV per atom on average, and a compound carries its elements' errors in proportion.", "A label such as O1 counts that element's sites, in the structure's order.", "The formation energy is relative to bcc Na, hcp Sc (ferromagnetic in r²SCAN, unlike the real metal; the moments lower that metal by about 40 meV per Sc atom), bcc Mo and O₂ molecules.", "In a wide-gap oxide of Ti, V, Nb, Ta, Mo or W, the gap in r²SCAN is typically 0 to 15% below the measured edge of absorption, by our tests."], "values": {"formation_energy_eV_per_atom": -2.533, "energy_above_hull_meV_per_atom": 10, "cohesive_energy_eV_per_atom": 5.79, "band_gap_eV": 4.11, "gap_is_direct": true, "least_direct_gap_eV": 4.11, "density_g_per_cm3": 3.46, "volume_Å3_per_atom": 15.49, "magnetic_order": "none", "dimensions_of_bonding": 3, "is_polar": false, "nearest_neighbours_Å": {"Mo–O": 1.71, "Sc–O": 2.09, "Na–O": 2.53}, "neighbours": {"Na": "6 O at 2.53 Å", "Sc": "6 O at 2.09 Å [ScO₆ octahedron, angles 86 to 94°]", "Mo": "4 O (1 at 1.71 and 3 at 1.78 Å) [MoO₄ tetrahedron]", "O1": "1 Mo at 1.71 Å", "O2": "1 Mo at 1.78 Å, 1 Sc at 2.09 Å (Mo–O–Sc 160°) and 1 Na at 2.53 Å"}, "shortest_distances_of_other_pairs_Å": {"Na–Sc": 3.22, "Na–Mo": 3.61, "Sc–Mo": 3.81}, "lowest_mixture_of_other_formulas": [{"formula": "Sc2Mo3O12", "space_group": "Pbcn", "share_of_atoms": 0.708, "formation_energy_eV_per_atom": -2.667, "structure_is_from": "the Materials Project"}, {"formula": "Na2MoO4", "space_group": "Fd-3m", "share_of_atoms": 0.292, "formation_energy_eV_per_atom": -2.239, "structure_is_from": "the Materials Project"}], "energy_above_that_mixture_meV_per_atom": 10}, "structure": {"cell": {"a": 5.774, "c": 6.439}, "sites": [["Na", "1a", 0, 0, 0], ["Sc", "1b", 0, 0, 0.5], ["Mo", "2d", "1/3", "2/3", 0.2136], ["O", "2d", "1/3", "2/3", 0.9475], ["O", "6i", 0.1637, 0.8363, 0.2993]], "relaxed_in": "r²SCAN", "before_relaxation": {"source": "a calculated one from the Open Quantum Materials Database", "space_group": "P-3m1", "cell": {"a": 5.753, "c": 6.442}, "sites": [["Na", "1a", 0, 0, 0], ["Sc", "1b", 0, 0, 0.5], ["Mo", "2d", "1/3", "2/3", 0.2094], ["O", "2d", "1/3", "2/3", 0.9395], ["O", "6i", 0.1623, 0.8377, 0.2979]]}}, "notes_on_the_results": {"notes": ["Through its 6 O, Na shares faces with 2 Sc, and corners with 6 Mo. Through its 6 O, Sc shares faces with 2 Na, and corners with 6 Mo. Through its 4 O, Mo shares corners with 3 Na and 3 Sc.", "Another structure of this formula, one built by analogy with a form of NaInMo₂O₈, in space group P-1, lies 10 meV per atom below the crystal. That structure has a formation energy of −2.542 eV per atom and 15.4 Å³ per atom, and is listed with 48 atoms in its primitive cell. On its own mesh of k-points, that structure's gap is 4.2 eV in r²SCAN.", "No moments survive from a start with parallel spins.", "The band gap is direct, at Γ."]}, "run_times": {"relaxation_and_ground_state": ["The learned potential PET-MAD, first guess at the structure, which DFT may not use (12 atoms): 9 s on 4 vCPUs (AMD EPYC).", "r²SCAN single point, 2 runs (12 atoms): 10 s (4×4×4 k-mesh, spin-polarised) and 13 s (288 k-points) on 4 vCPUs (Intel Xeon).", "r²SCAN relaxation (12 atoms, 4×4×4 k-mesh, 5 steps): 11 s on 4 vCPUs (Intel Xeon).", "r²SCAN single point with band energies, 2 runs (12 atoms, 4×4×4 k-mesh): 9 s (bands at 3 k-points) and 12 s (bands at 57 k-points) on 4 vCPUs (Intel Xeon).", "Together these used 4.3 vCPU-minutes."]}}